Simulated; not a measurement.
{"formula": "AgNbMoO6", "space_group": "P-31c", "property": "electric field gradients and quadrupole couplings", "method": {"name": "r²SCAN", "program": "dft", "known_error": "In our tests on 74 crystals, 83 quadrupole couplings of various elements lay typically 10% from the measured ones, and within 25% four times in five, though small ones can be far off."}, "notes": ["The gradients are for atoms at rest. Vzz is the tensor's principal value of largest size. A coupling is the size of eQVzz/h, for the isotope's tabulated quadrupole moment Q (Stone, IAEA, INDC(NDS)-0833, 2021).", "The remaining notes are on the crystal's structure and ground state.", "r²SCAN puts Cu's and Ag's filled d levels too high, so such a compound's gap is typically 0.8 to 1.5 eV too narrow, and can close."], "values": {"sites": {"Ag": {"Vzz_1e21_V_per_m2": 1.27, "asymmetry": 0.0}, "Nb": {"Vzz_1e21_V_per_m2": 1.07, "asymmetry": 0.0, "Vzz_axis": "along c", "isotope": "93Nb", "quadrupole_coupling_size_MHz": 8.28, "highest_NQR_line_MHz": 1.38}, "Mo": {"Vzz_1e21_V_per_m2": 0.159, "asymmetry": 0.0, "isotope": "95Mo", "quadrupole_coupling_size_MHz": 0.084, "highest_NQR_line_MHz": 0.025}, "O": {"Vzz_1e21_V_per_m2": 2.66, "asymmetry": 0.41, "isotope": "17O", "quadrupole_coupling_size_MHz": 1.65, "highest_NQR_line_MHz": 0.479}}}, "structure": {"cell": {"a": 5.216, "c": 9.868}, "sites": [["Ag", "2b", 0, 0, 0], ["Nb", "2c", "1/3", "2/3", 0.25], ["Mo", "2d", "2/3", "1/3", 0.25], ["O", "12i", 0.0093, 0.3834, 0.6412]], "relaxed_in": "r²SCAN", "starting_structure": "a calculated one from the Alexandria database"}, "ground_state": {"method": "r²SCAN", "program": "dft", "energy_above_hull_meV_per_atom": 87, "magnetic_order": "none"}, "notes_on_the_results": {"notes": ["By Löwdin's projections, Nb's d orbitals hold 3.02 electrons, and dxy + dx²−y² − (dxz + dyz)/2 − dz² is +0.07, with z along the axis of Vzz. These counts move charge from anions to cations, so they compare only between sites with like neighbours, and to about 0.03 electron. A positive imbalance makes Vzz more positive, but uneven p orbitals, which aren't counted, often outweigh it."]}, "run_times": {"this_property": ["r²SCAN single point with electric field gradients (18 atoms, 196 k-points): 12 s on 4 vCPUs (AMD EPYC).", "r²SCAN single point (18 atoms, 196 k-points): 18 s on 4 vCPUs (AMD EPYC).", "Together these used 2.0 vCPU-minutes."]}}